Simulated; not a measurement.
{"formula": "Co5(P2O7)4", "space_group": "P-1", "property": "Bader charges", "method": {"name": "r²SCAN+U (U = 2.3 eV on Co), with Bader's analysis of the density", "program": "our DFT code", "known_error": "In our tests on over 100 crystals, our DFT code's and VASP's mean charges of an element differed by 0.01 e in the median, and by about 0.3 e at most, in perchlorates, where our DFT code's match a calculation with all the electrons."}, "notes": ["Sites are numbered by element in the order of the structure's list, and are given only where an element's atoms differ by 0.05 e or more.", "A Bader charge is not an oxidation state: in a salt it's usually smaller, and in an alloy it also counts how the atoms share the space.", "Our own script averages the atoms' charges, and gives any maximum of the density on a bond between two like atoms of a non-metal or metalloid to those atoms.", "The remaining notes are on the crystal's structure and ground state.", "In our tests on oxides, the gap in r²SCAN with a U missed measured ones by 0.5 eV on average, and was about as often too wide as too narrow.", "r²SCAN+U can choose the wrong magnetic order, or give one to a crystal that really has none."], "caution": "The crystal's structure or ground state is in some doubt; see the notes after the results.", "values": {"mean_charges_e": {"Co": 1.77, "P": 3.88, "O": -1.42}, "charges_of_unlike_sites_e": {"Co1": 1.84, "Co2": 1.67, "Co3": 1.83, "O1": -1.58, "O2": -1.46, "O3": -1.49, "O4": -1.45, "O5": -1.41, "O6": -1.49, "O7": -1.44, "O8": -1.38, "O9": -1.41, "O10": -1.04, "O11": -1.6, "O12": -1.42, "O13": -1.47, "O14": -1.3}, "mean_basin_volumes_Å3": {"Co": 8.8, "P": 2.8, "O": 15.5}}, "structure": {"cell": {"a": 6.512, "b": 8.095, "c": 10.098, "alpha": 71.89, "beta": 88.9, "gamma": 85.96}, "sites": [["Co", "1a", 0, 0, 0], ["Co", "2i", 0.1595, 0.3717, 0.9421], ["Co", "2i", 0.2223, 0.3854, 0.3828], ["P", "2i", 0.0253, 0.2465, 0.6834], ["P", "2i", 0.2211, 0.0559, 0.2541], ["P", "2i", 0.3051, 0.6795, 0.6998], ["P", "2i", 0.3357, 0.704, 0.9879], ["O", "2i", 0.0396, 0.9326, 0.3282], ["O", "2i", 0.0933, 0.2047, 0.8361], ["O", "2i", 0.1323, 0.5615, 0.7522], ["O", "2i", 0.131, 0.147, 0.1048], ["O", "2i", 0.1616, 0.6209, 0.3473], ["O", "2i", 0.169, 0.5704, 0.0315], ["O", "2i", 0.1956, 0.304, 0.5798], ["O", "2i", 0.2061, 0.1952, 0.3295], ["O", "2i", 0.2545, 0.879, 0.999], ["O", "2i", 0.2447, 0.8446, 0.5808], ["O", "2i", 0.3857, 0.7324, 0.8269], ["O", "2i", 0.4189, 0.9556, 0.2625], ["O", "2i", 0.4628, 0.3573, 0.9368], ["O", "2i", 0.4843, 0.5997, 0.6369]], "relaxed_in": "r²SCAN+U (U = 2.3 eV on Co)", "starting_structure": "a calculated one from the Materials Project"}, "ground_state": {"method": "r²SCAN+U", "program": "our DFT code", "energy_above_hull_meV_per_atom": 132, "magnetic_order": "antiferromagnetic", "kind_of_order_is_decided_in_this_method": false}, "notes_on_the_results": {"notes": ["The remaining notes are on the crystal's structure and ground state.", "Started from a learned potential's guess instead, DFT relaxes the crystal into another form, with space group P-1 and 13.27 Å³ per atom, which is 3 meV per atom lower."]}, "run_times": {"this_property": ["Our DFT code, r²SCAN+U single point with Bader charges (82 atoms, 100 k-points, spin-polarised): 9.1 min on 32 vCPUs (AMD EPYC)."]}}